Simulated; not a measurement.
{"formula": "MnSe", "space_group": "Amm2", "property": "magnetic ground state among collinear orders", "method": {"name": "r²SCAN", "program": "dft", "known_error": "On insulators without a U in our tests, it told rightly whether a magnet has a net moment or is an antiferromagnet in 124 of 135, missed measured ordered moments by 0.4 μB on average, and gave an order to 9 of 22 that really have none. Its competing phases and elements may have used any of our builds. Put on one zero, their energies agreed within 0.13 meV per atom in nine of ten, but about one magnetic run in fifty ended in another state."}, "notes": ["The moments are spins alone, and a site's is that within a sphere whose radius is about 0.4 of its atom's shortest bond.", "A label such as Mn1 counts that element's sites, in the structure's order.", "The competing phase MnSe in space group F-43m has its ions in tetrahedra, and isn't the usual form, which is rock salt."], "caution": "Some of these results are doubtful; see the notes after them.", "values": {"magnetic_order": "antiferromagnetic", "kind_of_order_is_decided_in_this_method": true, "net_moment_μB_per_formula_unit": 0.0, "site_moments_μB": {"Mn1": [4.09, -4.09], "Mn2": [4.25, -4.25]}, "list_of_orders": [{"order": "the ground state's order (spins opposed in all of the Mn1–Mn2 pairs at 3.10 Å, all of the Mn2–Mn2 pairs at 3.47 Å, none of the Mn1–Mn2 pairs at 4.71 Å, none of the Mn2–Mn2 pairs at 4.75 Å and all at 5.13 Å)", "energy_meV_per_magnetic_atom": -290}, {"order": "spins opposed in all of the Mn1–Mn2 pairs at 3.10 Å, half of the Mn2–Mn2 pairs at 3.47 Å, half of the Mn1–Mn2 pairs at 4.71 Å, none of the Mn2–Mn2 pairs at 4.75 Å and half at 5.13 Å", "energy_meV_per_magnetic_atom": -283}, {"order": "spins opposed in all of the Mn1–Mn2 pairs at 3.10 Å, none of the Mn2–Mn2 pairs at 3.47 Å, all of the Mn1–Mn2 pairs at 4.71 Å, none of the Mn2–Mn2 pairs at 4.75 Å and none at 5.13 Å", "energy_meV_per_magnetic_atom": -275}, {"order": "parallel spins", "energy_meV_per_magnetic_atom": 0}]}, "structure": {"cell": {"a": 3.775, "b": 11.576, "c": 6.54}, "sites": [["Mn", "2a", 0, 0, 0], ["Mn", "4e", 0.5, 0.2047, 0.0919], ["Se", "2b", 0.5, 0, 0.2523], ["Se", "4d", 0, 0.1849, 0.8098]], "relaxed_in": "r²SCAN", "starting_structure": "a calculated one from the Alexandria database"}, "ground_state": {"method": "r²SCAN", "program": "dft", "energy_above_hull_meV_per_atom": 114}, "notes_on_the_results": {"notes": ["By their coarse meshes of k-points, the list's energies can be several meV off.", "The crystal lies 114 meV per atom above another structure of this formula, a measured one (COD 1010117) in space group F-43m.", "Another structure of this formula, a measured one (COD 1541251) in space group Fm-3m, lies 74 meV per atom below the crystal.", "Spins are opposed in all of the Mn1–Mn2 pairs at 3.09 Å and in all of the Mn2–Mn2 pairs at 3.43 Å. The spins form alternating (101) layers, 1.6 Å apart. The pairs that Se bridges at over 140° are Mn–Se–Mn at 5.10 Å (146°), all opposed.", "This is the lowest state found from 17 collinear starts. The list's distances and energies, per Mn, are from rougher runs with fewer k-points, on one structure close to the final one. With the two compared states relaxed and with the full k-points, this state lies 218 meV per Mn below parallel spins. The list leaves out further states, from −225 up. In the list, the state at 0 is a metal.", "Without a U, the gap in r²SCAN of a compound with moments on an open d shell can be several times too narrow."]}}